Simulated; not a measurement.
{"formula": "MgTiAu4", "space_group": "P4/mmm", "property": "orbital make-up of the electronic states", "method": {"name": "r²SCAN, with Löwdin's projections of the states", "program": "our DFT code", "known_error": "In our tests on 61 crystals, our DFT code and VASP agreed within 0.05 eV on a centre and 1 point on a share nine times in ten, but another choice of orbitals often changes a share by 10 to 60% of itself, and typically moves a centre by 0.1 eV, or by 0.3 for an early metal's d and 0.7 for a metal's p."}, "notes": ["Our DFT code projects the states on free atoms' orbitals, made orthogonal by Löwdin's method, and our own script averages over energy, so counts and shares are approximate.", "A shell's centre is the mean energy of the middle 80% of its filled states, over all its element's atoms, and its marks are the means around their 10% and 90% points. Its count includes its share of the bonds, so a formally empty shell has one too.", "Energies are from the Fermi level, and states are counted down to −12 eV, or −17 for Ti 3d. A shell may have gaps between its marks, so its centre is a mean and needn't be a level. Weight in a distant band can pull a mark far out, and the centre too.", "Densities of states are of both spins, and are converged to about 5%, except beside narrow peaks and in dips. Those at the Fermi level are averaged over about 0.1 eV, so beside a steep edge they take in its tail.", "These states are calculated without spin–orbit coupling, which would split Au 5d."], "caution": "Some of these results are doubtful; see the notes after them.", "values": {"filled_shells": {"Ti 3d": {"electrons_per_atom": 2.9, "centre_eV": -2.2, "lower_mark_eV": -6.2, "upper_mark_eV": -0.2}, "Au 5d": {"electrons_per_atom": 9.7, "centre_eV": -4.84, "lower_mark_eV": -6.4, "upper_mark_eV": -3.2}}, "states_at_the_fermi_level_per_eV_per_atom": 0.39, "mean_states_per_eV_per_atom_in_ranges_from_the_fermi_level": {"−1.5 to 0 eV": 0.41, "−0.3 to 0 eV": 0.49, "0 to 0.3 eV": 0.51, "0 to 1.5 eV": 0.64}, "shares_at_the_fermi_level_percent": {"Ti 3d": 44, "Au 5d": 9, "the rest": 47}, "states_at_the_fermi_level_per_eV_per_atom_of_its_element": {"Ti 3d": 1.03, "Au 5d": 0.052}}, "structure": {"cell": {"a": 3.429, "c": 8.78}, "sites": [["Mg", "1a", 0, 0, 0], ["Ti", "1d", 0.5, 0.5, 0.5], ["Au", "2g", 0, 0, 0.3422], ["Au", "2h", 0.5, 0.5, 0.1627]], "relaxed_in": "r²SCAN", "starting_structure": "a calculated one from the Alexandria database"}, "ground_state": {"method": "r²SCAN", "program": "our DFT code", "energy_above_hull_meV_per_atom": 55, "magnetic_order": "antiferromagnetic"}, "notes_on_the_results": {"notes": ["Within 1.5 eV of the Fermi level the density of states, per eV and atom and averaged over about 0.1 eV, is highest (1.13) at +0.90 eV. It stays above half of that from +0.48 to +1.13 eV. Within 1.5 eV of the Fermi level it is lowest (0.28) at the lower end of that range.", "The rest of the states lies in shells that aren't named, such as most elements' outer s, or in no orbital, as between the atoms. At the Fermi level it is so large that the named shells are a poor description. Most metals' empty p shells aren't projected on, so their neighbours' counts and shares take in part of that weight.", "The remaining notes are on the crystal's structure and ground state.", "The crystal lies 55 meV per atom above another structure of this formula, one built by analogy with a form of MgPdAu₄, in space group Cmmm.", "Only some starts reach its moments, and DFT often gives such a metal moments that the real one lacks, so this one's may not be real."]}, "run_times": {"this_property": ["Our DFT code, r²SCAN single point with density of states (12 atoms, 256 k-points, 1,568-point k-mesh for the density of states, spin-polarised): 22 s on 16 vCPUs (AMD EPYC)."]}}